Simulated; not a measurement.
{"what": "Modifying a surface, as before an etch: added S, on bare RuAl(110)", "coverage": "8 S atoms in the cell, which is 8.0 per nm², or 1 for each (1×1) cell of the unreconstructed face", "series": "The coverage changes, through 1, 4, 8, 12 and 16 in the cell.", "method": "Plane-wave PAW DFT in our DFT code, with a smooth cutoff centred on 570 eV, a Γ-centred 3×3 mesh, a dipole correction, and Gaussian smearing of 0.2 eV, extrapolated to zero. Slabs and gases were relaxed in r²SCAN+rVV10. RPBE and rev-vdW-DF2 are single points on the r²SCAN+rVV10 structures and lattice, and of those only rev-vdW-DF2 has dispersion. The cell keeps the untreated lattice, so a modified layer can be strained. Energies have no zero-point, thermal or spin–orbit terms, and none is a barrier. Each slab's energy had a search for lower electronic states, spin-polarised ones included. Each gas is the lowest of a few shapes, in each functional's own lowest spin, which needn't be the measured ground state.", "starting_surface": "Al₃₂Ru₃₂, over 100.2 Å². The slab was cut from the bulk crystal, with 4 atomic layers. The lowest 2 are held at the bulk's places. In r²SCAN+rVV10 this slab is slightly lower with weak magnetic moments, which may be an artefact of the functional.", "search": "Basin hopping with short anneals, on the learned potentials PET-MAD-XS and PET-MAD-S (1.6), which have no spin, tried 15,114 structures, with the added atoms on the surface, in its bonds and beneath it. The lowest structures with other added elements were also tried here, first on a learned potential. The surface's own atoms could move, but none was added or lost. A structure didn't count if a molecule had come off, if two like added atoms had bonded, if one lay among the held atoms, or if it stood over 6 Å above the starting top. DFT calculated 16 of them and relaxed 8, with PET-MAD-S choosing the optimiser's steps. The lowest in this cell needn't be the real surface's form, nor one that it can reach.", "known_errors": "This kind's check against measurements passed for structures, and missed for energies and levels. In r²SCAN+rVV10, 25 bond lengths of adatoms on metals, Si and Ge were off by a mean 1.3% (0.03 Å), and the commonest site was right in all 30 layers, though for I on Ni(100) the lowest structure was a rebuilt one, and not the measured overlayer. It overbound H, O, Cl and I on metals by a mean 12% of the bond to the free atom (0.41 eV in 14 cases, against a mark of 8%), and by 28% in the four with a halogen. On those 14, rev-vdW-DF2 erred by 12% and RPBE by 5%. They take the lowest calculated coverage, which can be below the measured one. In r²SCAN+rVV10, eight changes of a work function, ionisation energy or electron affinity were off by a mean 38% (0.51 eV, against a mark of 25%), and 11 of 12 measured signs were right. The largest error was 87% (2.6 eV), for O on diamond, where the search found a rebuilt layer that the real surface needn't have. Against nine measured enthalpies of reactions among main-group gases, the bare electronic energies were off by a mean 2% (0.16 eV) in r²SCAN+rVV10, 8% in RPBE, 5% in rev-vdW-DF2 and 2% in HSE06. Against four of tungsten's fluorides, which also lack spin–orbit coupling, r²SCAN+rVV10 overbound by a mean 7% (0.9 eV). Removal energies haven't been checked against measurements, and aren't etch rates. They can jump by several eV between coverages, with how well the hole heals. Of about 1,600 whose remaining atoms another calculation also reached, a fifth were over 10% lower with the rest in its lowest known form. RPBE's removal energies can be far below the others'. In one test each on Si, TiN and HfO₂, relaxing the slabs in RPBE at its own volume raised them by 1, 5 and 19% (up to 0.65 eV), which closed under a fifth of that difference. A second search, twice as hard and from another seed, ended over 0.05 eV a cell above or below the first in 3 of 78 plain overlayers, and in 33 of 76 rebuilt layers. Those 33 differed by a median 3% of the mean reaction energy (0.04 eV), and four by over 10%. On the same structures and one k-point, VASP differed from our DFT code by a mean 0.7% in both 173 reaction energies (0.01 eV) and 100 removal energies (0.03 eV).", "doubts": ["Some of these results are doubtful; see the notes after them."], "lowest_structure_in_r²SCAN+rVV10": "The added atoms lie on the surface, and break none of its back bonds.", "reaction_energies_eV (negative is downhill)": [{"reaction": "1/2 S₂(g) → S(surface)", "mean_from_the_starting_surface": {"r²SCAN+rVV10": -2.85, "RPBE": -2.18, "rev-vdW-DF2": -2.69}, "methods_on_its_sign": "they agree", "mean_from_4_to_8_in_the_cell": {"r²SCAN+rVV10": -2.51, "RPBE": -1.85, "rev-vdW-DF2": -2.39}}, {"reaction": "S(g) → S(surface)", "mean_from_the_starting_surface": {"r²SCAN+rVV10": -5.28, "RPBE": -4.52, "rev-vdW-DF2": -5.16}, "methods_on_its_sign": "they agree"}, {"reaction": "H₂S(g) → S(surface) + H₂(g)", "mean_from_the_starting_surface": {"r²SCAN+rVV10": -2.03, "RPBE": -1.41, "rev-vdW-DF2": -1.93}, "methods_on_its_sign": "they agree"}], "taking_off_an_atom": {"about": "The energy to take one atom of the surface into the gas, alone or with ligands from within 5 Å. PET-MAD-S ranked up to 12 unlike atoms that have enough within that reach, mostly with only their own and the nearest others, and DFT relaxed what the easiest of those left behind. That had no further search, so each value is an upper bound on its reaction's energy in this cell. A lone atom was taken from a modified site. Bonds and moves are net changes, since a like atom can drop into the hole. Only these products were tried.", "from_this_surface": [{"leaves_as": "Ru(g)", "its_unpaired_electrons_in_r²SCAN+rVV10": 4, "energy_eV": {"r²SCAN+rVV10": 8.47, "RPBE": 7.5, "rev-vdW-DF2": 8.64}, "methods_on_the_sign": "they agree", "bonds_cut": {"Al–Ru": 6, "Ru–S": 2}, "atoms_tried": 1, "largest_move_of_the_rest_Å": 0.51, "doubts": ["Some of these results are doubtful; see the notes after them."], "notes_on_the_results": {"doubts": ["It's magnetic in r²SCAN+rVV10 (3.3 μB over all atoms) but hardly or not at all in RPBE, so that may be r²SCAN's known excess of magnetism."]}}], "from_the_starting_surface": [{"leaves_as": "Ru(g)", "its_unpaired_electrons_in_r²SCAN+rVV10": 4, "energy_eV": {"r²SCAN+rVV10": 7.37, "RPBE": 6.73, "rev-vdW-DF2": 7.73}, "methods_on_the_sign": "they agree", "bonds_cut": {"Al–Ru": 6}, "atoms_tried": 1, "largest_move_of_the_rest_Å": 0.07, "doubts": ["Some of these results are doubtful; see the notes after them."], "notes_on_the_results": {"doubts": ["It's magnetic in r²SCAN+rVV10 (4.3 μB over all atoms) but hardly or not at all in RPBE, so that may be r²SCAN's known excess of magnetism."]}}]}, "the_modified_layer": {"about": "All in r²SCAN+rVV10, as means over each group. For the surface's own atoms, two numbers are the values before and after the modification. Bonds are judged by distance. A back bond joins two of the starting surface's atoms, other than H and terminal groups, and counts as broken once it's 25% longer or another atom has gone into it. ICOHP (more negative for a stronger covalent bond, and not a bond energy) and the bond order ICOBI come from our DFT code's own, still provisional projection, and compare only between bonds of the same elements. Bader's charges are left out where their basins are in doubt. Löwdin's depend on the projection, and show only trends.", "added_atoms": [{"atoms": "8 S, bonded to 1 Al and 2 Ru", "height_over_those_Å": 1.71, "Bader_charge_e": -0.72, "Löwdin_charge_e": -0.09, "S–Ru": {"length_Å": 2.316, "ICOHP_eV": -3.04, "ICOBI": 0.55}, "S–Al": {"length_Å": 2.347, "ICOHP_eV": -4.66, "ICOBI": 0.62}}], "lowest_and_highest_added_atom_over_the_starting_top_Å": [1.79, 1.79], "mean_distance_to_the_nearest_like_added_atom_Å": {"S": 3.25}, "the_surface's_atoms": [{"atoms": "8 Al, bonded to 1 S of the added atoms", "rise_Å": -0.03, "Bader_charge_e": [1.72, 2.14], "change_of_Löwdin_charge_e": 0.15, "back_bonds_an_atom": {"before": 6.0, "kept": 6.0}, "kept_back_bonds": {"to": "Ru", "length_Å": [2.574, 2.559], "ICOHP_eV": [-1.89, -1.75], "ICOBI": [0.346, 0.277]}}, {"atoms": "8 Ru, bonded to 2 S of the added atoms", "rise_Å": 0.14, "Bader_charge_e": [-1.83, -1.14], "change_of_Löwdin_charge_e": 0.11, "size_of_the_Hirshfeld_moment_μB": [0.3, 0.01], "back_bonds_an_atom": {"before": 6.0, "kept": 6.0}, "kept_back_bonds": {"to": "Al", "length_Å": [2.577, 2.625], "ICOHP_eV": [-1.94, -1.59], "ICOBI": [0.367, 0.256]}}], "broken_back_bonds_in_the_cell": 0, "the_cell's_net_and_summed_absolute_moments_μB": {"before": [0.01, 6.2], "after": [2.93, 3.3], "note": "3.2 of that last sum lies on the held atoms at the slab's back, and not in the modified layer."}}, "levels_eV": {"work_function_before_and_after": {"r²SCAN+rVV10": [4.83, 5.53], "RPBE": [4.58, 5.26], "rev-vdW-DF2": [4.93, 5.54]}, "its_change": {"r²SCAN+rVV10": 0.7, "RPBE": 0.68, "rev-vdW-DF2": 0.61}}, "other_structures": {"others_that_r²SCAN+rVV10_relaxed_to_within_0.01_to_0.2_eV_a_cell": 3, "some_with_other_sites_or_bonds (which needn't be the next lowest)": [{"r²SCAN+rVV10_energy_above_this_one_eV_a_cell": 1.32, "added_atoms": "4 S bonded to 1 Al and 2 Ru; 3 S bonded to 3 Ru; 1 S bonded to 2 Al and 2 Ru. Broken bonds of the surface's own: 5. New ones: 2."}]}, "structure": {"about": "Relaxed in r²SCAN+rVV10, in Cartesian Å, and without its 32 deepest atoms.", "cell": [[11.907, 0.0, 0.0], [-5.954, 8.42, 0.0], [0.0, 0.0, 26.0]], "added": ["S 7.44 4.86 10.08", "S 1.49 4.86 10.08", "S 1.49 0.65 10.08", "S 7.44 0.65 10.08", "S 4.47 3.56 10.08", "S -1.49 7.77 10.08", "S 4.47 7.77 10.08", "S -1.49 3.56 10.08"], "others": ["Ru 0.00 8.42 8.43", "Ru 5.95 4.21 8.43", "Ru 5.95 8.42 8.43", "Ru 0.00 4.21 8.43", "Ru 2.98 4.21 8.43", "Ru 2.98 8.42 8.43", "Ru 8.93 4.21 8.43", "Ru -2.98 8.42 8.43", "Al 4.47 6.30 8.25", "Al 7.44 2.12 8.25", "Al -4.47 6.33 8.25", "Al 10.42 2.09 8.25", "Al -1.49 6.30 8.25", "Al 1.49 2.12 8.25", "Al 1.49 6.33 8.25", "Al 4.47 2.09 8.25", "Ru 2.98 2.10 6.23", "Ru 0.00 6.31 6.23", "Ru 5.95 2.10 6.23", "Ru 2.98 6.31 6.23", "Ru 8.93 2.10 6.23", "Ru 5.95 6.31 6.23", "Ru 0.00 2.10 6.23", "Ru -2.98 6.31 6.23", "Al 4.47 4.21 6.17", "Al 7.44 0.00 6.17", "Al 7.44 4.21 6.17", "Al 4.47 8.42 6.17", "Al -1.49 4.21 6.17", "Al 1.49 0.00 6.17", "Al 1.49 4.21 6.17", "Al -1.49 8.42 6.17"]}, "notes_on_the_results": {"doubts": ["It's magnetic in r²SCAN+rVV10 (3.3 μB over all atoms) but hardly or not at all in RPBE, so that may be r²SCAN's known excess of magnetism.", "Of the starting surface: It's magnetic in r²SCAN+rVV10 (6.2 μB over all atoms) but hardly or not at all in RPBE, so that may be r²SCAN's known excess of magnetism."]}, "run_times": ["r²SCAN+rVV10 relaxation of the starting surface in our DFT code, with other functionals' single points (64 atoms): 1,956 s on 16 vCPUs (AMD EPYC).", "r²SCAN+rVV10 relaxations of a gas in our DFT code, with other functionals' single points, 5 runs (1 to 3 atoms): 29 to 671 s each on 8 vCPUs (AMD EPYC).", "relaxations with the treatment undone, on the learned potential PET-MAD-S (1.6): 37 s on 32 vCPUs (AMD EPYC).", "r²SCAN+rVV10 relaxations of the surfaces that products leave behind, in our DFT code, with other functionals' single points, 2 runs (63 to 71 atoms): 566 to 953 s each on 32 vCPUs (AMD EPYC).", "basin hopping on the learned potentials PET-MAD-XS and PET-MAD-S (1.6), 2 runs (72 atoms): 882 to 898 s each on 16 vCPUs (AMD EPYC, Intel Xeon).", "r²SCAN+rVV10 relaxations of a coverage's candidates in our DFT code, with other functionals' single points (72 atoms): 5,413 s on 32 vCPUs (AMD EPYC).", "relaxations with a learned potential, and not DFT (72 atoms): 2 s on one shared H100."]}